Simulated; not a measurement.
{"formula": "MoF4", "space_group": "Fmmm", "property": "refractive index and optical absorption", "method": {"name": "r²SCAN+U+rVV10 by independent particles, moved to HSE06's gap, without excitons, local fields, phonons or spin–orbit coupling", "program": "dft", "known_error": "We have no test on magnets, and in our tests on 54 other crystals with direct gaps over 1.2 eV, it missed the refractive index measured below the gap by 3% on average."}, "notes": ["In a magnet one shift for all transitions is crude, and those within an ion's own shell, which colour many such crystals, are missing. Local fields would lower the index and the absorption most for light polarised perpendicular to its layers. In our tests on four layered semiconductors, that index less the one within the layers was 0.2 to 0.6 too high, so a large birefringence may be half the real one, and a small one many times too small or of the wrong sign.", "The onsets share the error of HSE06's gap. In our one test on a magnet of a 4d or 5d metal HSE06's gap was about 2 eV wider than the measured one, and in 44 magnetic insulators of 3d metals it missed by 0.7 eV on average.", "The remaining notes are on the crystal's structure and ground state.", "r²SCAN+U+rVV10 can choose the wrong magnetic order, or give one to a crystal that really has none.", "With a U, an order of the d orbitals can distort a crystal far more than it really does."], "caution": "Some of these results are doubtful; see the notes after them.", "structure": {"cell": {"a": 5.615, "b": 5.776, "c": 7.725}, "sites": [["Mo", "4a", 0, 0, 0], ["F", "8e", 0.25, 0.25, 0], ["F", "8i", 0, 0, 0.2434]], "relaxed_in": "r²SCAN+U+rVV10 (U = 2.7 eV on Mo)", "starting_structure": "a calculated one from the Open Quantum Materials Database"}, "values": {"refractive_index_at_long_wavelengths": 1.73, "electronic_permittivity": 3.01, "refractive_index_at_589_nm": 1.78, "refractive_index_at_589_nm_by_polarisation": {"along a": 1.71, "along b": 1.71, "along c": 1.91}, "birefringence_at_long_wavelengths": 0.197, "birefringence_at_589_nm": 0.199, "abbe_number": null, "onset_of_direct_absorption_at_1_per_μm_eV": 3.36, "onset_above_band_gap_eV": 1.35, "onset_of_direct_absorption_at_10_per_μm_eV": 3.42, "direct_absorption_at_589_nm_per_μm": 0, "efficiency_of_an_ideal_solar_cell_0.5_μm_thick_by_direct_absorption_percent": 2.0}, "ground_state": {"method": "r²SCAN+U+rVV10", "program": "dft", "energy_above_hull_meV_per_atom": 42, "magnetic_order": "antiferromagnetic"}, "notes_on_the_results": {"notes": ["Every transition is moved up by 0.53 eV, which makes the least direct gap 2.18 eV, as in HSE06. The band gap in HSE06 is 2.02 eV, and without phonons nothing is absorbed between the two.", "The transition across r²SCAN+U+rVV10's least direct gap is forbidden or nearly so: its Kane energy 2|p|²/m is under 0.01 eV. No transition at that point up to 3.0 eV higher has a mean Kane energy of 1 eV.", "Direct absorption that is under 1 per μm, but can still matter in a thick piece, begins at the least direct gap of 2.18 eV.", "Some polarisation reaches 1 per μm at 2.22 eV, but from 2.27 to 3.34 eV none does, and only at 5.04 eV do they all. By axis, it is first reached at 2.22 eV along a, 3.37 eV along b and 5.04 eV along c. In between, the strongest absorption falls back to 0.00 per μm, at 2.56 eV.", "Up to 9 eV, the mean ε₂, smoothed by 0.1 eV, has peaks of 0.68 at 3.5 eV, 0.43 at 4.6 eV, 2.8 at 5.2 eV and 2.2 at 7.7 eV.", "The mean index rises by 0.0276 from 656 to 486 nm, for an Abbe number of 28.3, which doesn't count, since the crystal absorbs at or near those wavelengths.", "Sunlight (AM1.5G) offers 14.3 mA/cm² above the band gap of 2.02 eV, of which a film 500 nm thick on a mirror, with no reflection at its front, absorbs 1.3 by direct transitions. With only the radiative loss of a perfect absorber with that gap, a film's efficiency would be 2.0%.", "A weaker band lies below the main absorption, and the onset at 1 per μm may be either's.", "The remaining notes are on the crystal's structure and ground state.", "The crystal's relaxation began in space group I4/mmm with 5 atoms in the primitive cell, and didn't keep that symmetry.", "Another structure of this formula, one built by analogy with a form of CrF₄, in space group C2/c, lies 28 meV per atom below the crystal.", "The gap in r²SCAN+U+rVV10 may be too narrow, but a U on Mo or W can also open a gap in a crystal that is really a metal."]}, "run_times": {"this_property": ["HSE06 single point with band energies, 2 runs (10 atoms, 64 k-points, bands at 1 k-point, spin-polarised): 17 to 40 s each on 16 vCPUs (Intel Xeon).", "PBEsol+U single point, 2 runs (10 atoms, 3×3×3 k-mesh, spin-polarised): 5 to 7 s each on 4 vCPUs (Intel Xeon).", "PBEsol+U search for the lowest filling of the orbitals (10 atoms, 3×3×3 k-mesh, spin-polarised, light settings): 66 s on 4 vCPUs (Intel Xeon).", "r²SCAN+U+rVV10 single point with independent-particle optics (10 atoms, 320 k-points, 80-point k-mesh for the optics, 81 bands, k·p interpolation between the k-points, spin-polarised): 37 s on 16 vCPUs (AMD EPYC).", "r²SCAN+U+rVV10 single point with independent-particle optics (10 atoms, 320 k-points, 1 k-point for the optics, 25 empty bands, spin-polarised): 21 s on 16 vCPUs (Intel Xeon).", "Together these used 36 vCPU-minutes."]}}